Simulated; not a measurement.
{"formula": "Na4SbI", "space_group": "I4_1/amd", "property": "Mössbauer parameters", "of": {"nucleus": "121Sb"}, "method": {"name": "r²SCAN+rVV10", "program": "dft", "known_error": "In our tests its isomer shifts missed 16 measured ones by 0.5 mm/s on average, and its quadrupole couplings missed 83 measured ones of various elements, three of them Sb's, by 10% in the median."}, "notes": ["The parameters are for atoms at rest. Velocities are for the γ ray of 37.13 keV. The coupling is eQVzz, for the ground level's tabulated quadrupole moment Q of −543 mb (Stone, IAEA, INDC(NDS)-0833, 2021).", "The isomer shift is against InSb, from the density at the nucleus by a straight line that is fitted to the measured shifts of 16 sites. In our tests that line put InSb itself at +0.47 mm/s, and not at zero. How well it ranks similar crystals hasn't been tested.", "Spin–orbit coupling is left out, which can move the gradients at and beside Sb and I. In our tests it moved some heavy elements' by next to nothing, and Bi's in Bi₂Se₃ by over half.", "The remaining notes are on the crystal's structure and ground state.", "Without spin–orbit coupling, a narrow gap in r²SCAN+rVV10 of a compound of Sb, Te, Hg or Tl can be too wide as well as too narrow."], "structure": {"origin_choice": 2, "cell": {"a": 7.393, "c": 14.823}, "sites": [["Na", "16f", 0.2203, 0, 0], ["Sb", "4a", 0, 0.75, 0.125], ["I", "4b", 0, 0.25, 0.375]], "relaxed_in": "r²SCAN+rVV10", "starting_structure": "a calculated one from the Alexandria database"}, "values": {"sites": {"Sb": {"isomer_shift_mm_per_s": 1.39, "quadrupole_coupling_mm_per_s": 1.22, "Vzz_1e21_V_per_m2": -2.79, "asymmetry": 0, "Vzz_axis": "along c"}}}, "ground_state": {"method": "r²SCAN+rVV10", "program": "dft", "energy_above_hull_meV_per_atom": 54, "magnetic_order": "none"}, "notes_on_the_results": {"notes": ["By Löwdin's projections, Sb's valence shell holds 1.72 s and 4.85 p electrons, of which the p orbital along the axis of Vzz holds 1.62 electrons, and the two across it 1.61 each on average. These counts move charge from anions to cations, so they compare only between sites with like neighbours, and to about 0.03 electron. In our tests an imbalance of under 0.2 electron followed the gradient poorly. In a few test crystals an s electron was worth about −19 mm/s of shift, and a p electron +1."]}, "run_times": {"this_property": ["r²SCAN+rVV10 single point with electric field gradients (12 atoms, 5×5×5 k-mesh): 12 s on 4 vCPUs (AMD EPYC).", "r²SCAN+rVV10 single point (12 atoms, 5×5×5 k-mesh): 17 s on 4 vCPUs (AMD EPYC).", "Together these used 1.9 vCPU-minutes."]}}